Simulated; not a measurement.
{"formula": "Y2Au4Ga3Ge", "space_group": "P-4m2", "property": "plasma frequency and Fermi velocity", "method": {"name": "r²SCAN", "program": "The DFT code and BoltzTraP2 26.3.1", "known_error": "In our tests on 28 metals, its plasma frequencies missed the measured ones by 13% in the median and were mostly too high, most of all in the magnets Fe and FeSn, at 1.7 and 2.6 times the measured."}, "notes": ["BoltzTraP2 interpolated the bands from 1672 irreducible k-points. The sums over the Fermi surface are at 300 K, without spin–orbit coupling. The plasma frequency is Drude's, unscreened. All electrons are taken to have one mean free path λ, which isn't calculated. Correlations that make electrons heavier are left out."], "values": {"plasma_frequency_eV": 5.52, "rms_fermi_velocity_1e5_m_per_s": 7.46, "resistivity_times_mean_free_path_1e-16_ohm_m2": 12.7, "lowest_plasma_frequency_eV": 5.07, "highest_plasma_frequency_eV": 5.74, "resistivity_times_mean_free_path_along_best_axis_1e-16_ohm_m2": 11.8, "resistivity_times_mean_free_path_along_worst_axis_1e-16_ohm_m2": 15.0}, "structure": {"cell": {"a": 4.25, "c": 10.902}, "sites": [["Y", "2g", 0, 0.5, 0.2409], ["Au", "1a", 0, 0, 0], ["Au", "1b", 0.5, 0.5, 0], ["Au", "2g", 0, 0.5, 0.6398], ["Ga", "1c", 0.5, 0.5, 0.5], ["Ga", "2g", 0, 0.5, 0.8654], ["Ge", "1d", 0, 0, 0.5]], "relaxed_in": "r²SCAN", "starting_structure": "a calculated one from the Alexandria database"}, "ground_state": {"method": "r²SCAN", "program": "dft", "energy_above_hull_meV_per_atom": 42, "magnetic_order": "none"}, "notes_on_the_results": {"notes": ["The plasma frequency is 5.74 eV in the ab plane and 5.07 along c, with a root mean square of 5.52. On their own k-mesh, these sums have 0.41 states per eV and atom at the Fermi level.", "The resistivity times λ is 11.8 × 10⁻¹⁶ Ω m² in the ab plane and 15.0 along c, with a harmonic mean of 12.7."]}, "run_times": {"this_property": ["r²SCAN single point with band energies (10 atoms, 256 k-points, bands at 50 k-points): 29 s on 4 vCPUs (AMD EPYC).", "r²SCAN single point with band energies, 9 runs (10 atoms, 256 k-points): from 13 s (bands at 112 k-points) to 42 s (bands at 836 k-points) on 16 vCPUs (AMD EPYC), summing to 4.4 min.", "BoltzTraP2, band interpolation and Boltzmann transport, 5 runs (10 atoms, 6 bands): from 7 s (50 irreducible k-points) to 28 s (1,672 irreducible k-points) on 4 vCPUs (AMD EPYC), summing to 64 s.", "Together these used 77 vCPU-minutes."]}}